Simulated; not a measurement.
{"formula": "Ba4SrTa3O12", "space_group": "Im-3m", "property": "orbital make-up of the electronic states", "method": {"name": "r²SCAN, with Löwdin's projections of the states", "program": "our DFT code", "known_error": "In our tests on 61 crystals, our DFT code and VASP agreed within 0.05 eV on a centre and 1 point on a share nine times in ten, but another choice of orbitals often changes a share by 10 to 60% of itself, and typically moves a centre by 0.1 eV, or by 0.3 for an early metal's d and 0.7 for a metal's p."}, "notes": ["Our DFT code projects the states on free atoms' orbitals, made orthogonal by Löwdin's method, and our own script averages over energy, so counts and shares are approximate.", "The values leave out spin–orbit coupling."], "caution": "Some of these results are doubtful; see the notes after them.", "values": {"filled_shells": null, "shares_at_the_fermi_level_percent": null}, "structure": {"cell": {"a": 8.422}, "sites": [["Ba", "8c", 0.25, 0.25, 0.25], ["Sr", "2a", 0, 0, 0], ["Ta", "6b", 0, 0.5, 0.5], ["O", "12d", 0.25, 0, 0.5], ["O", "12e", 0.2738, 0, 0]], "relaxed_in": "r²SCAN", "starting_structure": "a calculated one from the Alexandria database"}, "ground_state": {"method": "r²SCAN", "program": "our DFT code", "energy_above_hull_meV_per_atom": 78, "magnetic_order": "none"}, "notes_on_the_results": {"notes": ["A run for this analysis departs from the ground state's: a moment differs by 0.44 μB. So one of the two isn't converged, or they are in different states. For that reason its figures, which follow, don't count as the crystal's values. Filled states per atom, of the shells that this analysis covers, with their centre, and in brackets their mean energies around the 10% and the 90% mark: Ba 5p, 5.9 electrons at −14.68 eV (−14.91 to −14.05); Ta 5d, 2.5 electrons at −6.85 eV (−8.15 to −2.68); O 2p, 5.1 electrons at −5.75 eV (−7.60 to −4.36). Energies are from the Fermi level, and states are counted down to −12 eV, or −17 for Ba 5p. A shell may have gaps between its marks, and a little weight in a distant band can pull either one far out.", "A run for this analysis departs from the ground state's: a moment differs by 0.44 μB. So one of the two isn't converged, or they are in different states. For that reason its figures, which follow, don't count as the crystal's values. States at the Fermi level, per eV and per atom of each element: Ba 5d 0.085, Sr 4d 0.236, Ta 5d 1.429 and O 2p 0.066. So the states there are 6% Ba 5d, 4% Sr 4d, 75% Ta 5d, 14% O 2p and 2% in other orbitals. The d shells of Ba and Sr are wide enough to take in part of their neighbours' states, so their shares can be too high. All the states, of both spins, per eV and atom: 0.287 at the Fermi level. Below it they average 0.162 over 0.3 eV and 0.033 over 1.5 eV, and above it 0.428 and 0.333. Within 1.5 eV of the Fermi level, and averaged over about 0.1 eV, that density is highest (0.68) at +1.30 eV. Unaveraged, it is under 0.002, as in a gap or a very light band, from about −3.88 to −0.33 eV.", "The remaining notes are on the crystal's structure and ground state.", "The ground state's Fermi level lies about 0.3 eV above a gap of about 3.5 eV, with 1 electron between them for every 20 atoms. A functional without exact exchange, or a high symmetry, can spread out a carrier that the real crystal traps."]}, "run_times": {"this_property": ["Our DFT code, r²SCAN single point with density of states, 8 runs (20 atoms, 11×11×11 k-mesh for the density of states, spin-polarised): from 49 s (6×6×6 k-mesh) to 6.4 min (9×9×9 k-mesh) on 16 vCPUs (Intel Xeon), summing to 20 min.", "Of these, the runs added for the analysis of the shells (methods run: r²SCAN) used 2.9 vCPU-hours.", "Of these, the runs added for the analysis of the Fermi level (methods run: r²SCAN) used 2.6 vCPU-hours.", "A calculation may also rest on runs that weren't added for it."]}}